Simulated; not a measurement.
{"step": "CH3O* → HCHO* + H*", "face": "ScSi(010)", "about": "Part of a network of reactions for the thermal atomic layer deposition of ScSi on itself. The slab was cut from the crystal at rev-vdW-DF2's lattice (a = 3.975, b = 9.870, c = 3.658 Å), and is 7.6 Å thick, with its lowest 50% of atoms held and Sc and Si outermost. In rev-vdW-DF2 it had the lowest surface energy of 26 endings of 9 low-index faces that aren't polar, each in its smallest cell, at chemical potentials midway between those of the film's equilibria with its two neighbouring solids. In rev-vdW-DF2's tests of this slab with Cl, CO and an adatom, a finer k-mesh than the energies' moved an energy of adsorption by up to 0.01 eV (0.6%), a wider cell (where the site was the same) by 0.007 eV (0.3%), and more held layers by 0.02 eV (1.1%), where the percentages are of those energies' mean size. Its low work function can bring the program's warning of density in the vacuum, but 7.5 Å more vacuum moved the energies of HN(CH₃)₂, CH₃ and Br by at most 0.001 eV (0.1% of their binding).", "method": "Plane-wave PAW DFT in our DFT code. rev-vdW-DF2 made the structures and vibrations, from starts that learned potentials proposed, and r²SCAN+rVV10, optB88-vdW and RPBE are single points on those structures. optB88-vdW is close kin to rev-vdW-DF2, so their agreement shows little, and RPBE has no dispersion, so it binds large fragments too weakly. A star marks what is adsorbed. Each fragment is alone in its cell on a clean face, where a film that grows is crowded and rough. Energies are electronic, with no zero-point energy unless they say so. The slab is Sc32Si32, with its lowest 32 atoms held, in a cell of 1.16 nm² by 25 Å, with a dipole correction. Its k-mesh is 2×2 shifted for structures and 3×3 for energies, which are extrapolated from a Gaussian smearing of 0.2 eV. Each energy had a search for lower electronic states. rev-vdW-DF2's also tested for a magnet, and the other methods have spin only where it found one. Wavenumbers are with the slab held still, so by the reduced mass the stretch of a bond to one of its atoms is too low, by up to about half where that atom is much the lighter. Reactants and products are each at their lowest found, and apart, from runs that aren't among those timed here. Atoms count as bonded within 1.22 times the sum of their covalent radii plus 0.1 Å, and hollows of different stacking aren't told apart.", "search": "The learned potential PET-MAD began 18 scans and 40 guesses with the bonds half made, and refined the lowest, which it also tried at 24 other places. Another learned potential climbed from 32 copies of the lowest tops. DFT tried 4 of the lowest paths, and a lower one may exist. Moves between sites and conformers are taken to be faster than the step. One calculator jumped between all these structures, which is the likely cause of any warning on its trajectory's energy.", "known_errors": ["Against 15 barriers of small molecules on Ru, Rh, Ir and NiAl, derived from measurements (three are those of functionals that match molecular beams, one of them RPBE), the mean absolute error was 0.41 eV (46% of the mean size) in rev-vdW-DF2, 0.50 (55%) in r²SCAN+rVV10, 0.35 (39%) in optB88-vdW and 0.16 (18%) in RPBE. On average rev-vdW-DF2 put the 7 from the gas 0.56 eV (77%) too low, the 5 splittings on the surface 0.29 eV (31%) too low and the 3 recombinations 0.28 eV (22%) too high. In rev-vdW-DF2, 29 differences between them of over 0.2 eV (0.87 on average) were 58% off, and 86% had the right sign. So rev-vdW-DF2 missed our pass mark (0.2 eV and 25%, with differences under 50% off and 85% right in sign). RPBE met it. Trends between faces are barely tested. No measured case had a halogen, a precursor or a large ligand, or was on Mo or a silicide.", "A random 162 steps were searched again on PET-MAD alone, about three times as hard and from another seed. In rev-vdW-DF2 its top was over 0.1 eV lower (about 14% of a typical barrier) in 24, and that much higher in 11. Only 10 of the lower ones were converged saddles that lead to the products, and those were at most 0.5 eV lower.", "As a test of the program alone, VASP made r²SCAN+rVV10 single points on the same structures for 1099 steps of smaller fragments without spin. Its barriers differed from our DFT code's by a mean 0.004 eV (0.6% of their mean size), and by at most 0.03."], "outcome": "The top is a saddle that was converged on DFT's forces, with a negative curvature along its mode. DFT relaxations from its two sides gave the structures before and after it. Those could stop at 0.05 eV/Å, so either may be a shelf and no true minimum.", "top_above_the_reactants_eV": {"rev-vdW-DF2": 1.22, "r²SCAN+rVV10": 1.33, "optB88-vdW": 1.27, "RPBE": 1.4, "range": "0.18 eV, 14% of their mean size (0.11 eV without RPBE)"}, "reaction_energy_eV": {"rev-vdW-DF2": 0.5, "r²SCAN+rVV10": 0.52, "optB88-vdW": 0.48, "RPBE": 0.56, "range": "0.08 eV, 16% of their mean size (0.04 eV without RPBE)", "signs": "agree"}, "rates": {"about": "By transition-state theory, at kT/h over the highest in free energy of the top and the two sides, with no tunnelling, diffusion or count of equivalent paths. Where two fragments meet, a constant is per site, and is to be multiplied by both coverages. The adsorbate's atoms vibrate harmonically on a rigid slab, with imaginary modes and those under 50 cm⁻¹ raised to that, which understates the entropy of what is loosely bound.", "°C": [200, 300, 400], "forward": {"rev-vdW-DF2_zero_point_change_to_the_top_eV": -0.21, "rev-vdW-DF2_prefactor_over_the_top_at_300_°C_per_s": "8.5e+11", "log10_rate_constant_per_s": {"rev-vdW-DF2": [1.1, 3.0, 4.4], "r²SCAN+rVV10": [-0.1, 2.1, 3.6], "optB88-vdW": [0.6, 2.6, 4.0], "RPBE": [-0.9, 1.4, 3.0], "range": [2.0, 1.6, 1.4], "range_without_RPBE": [1.2, 0.9, 0.8]}}, "backward": {"rev-vdW-DF2_zero_point_change_to_the_top_eV": -0.02, "rev-vdW-DF2_prefactor_over_the_top_at_300_°C_per_s": "8.1e+12", "log10_rate_constant_per_s": {"rev-vdW-DF2": [5.3, 6.7, 7.6], "r²SCAN+rVV10": [4.4, 5.9, 7.0], "optB88-vdW": [4.6, 6.1, 7.1], "RPBE": [4.0, 5.6, 6.8], "range": [1.3, 1.1, 0.8], "range_without_RPBE": [0.9, 0.8, 0.6]}}}, "in_rev-vdW-DF2": {"apart": {"CH3O*": "O to 2 Sc", "HCHO*": "C to 2 Sc; O to 1 Sc", "H*": "H to 2 Sc"}, "along_the_path": {"before": {"eV_against_the_top_on_the_structures_mesh": -1.17, "parting_C1–H4_Å": 1.13, "bonded": "C to 1 Sc; O to 1 Sc"}, "top": {"eV_against_the_top_on_the_structures_mesh": 0.0, "parting_C1–H4_Å": 1.93, "bonded": "C to 1 Sc; H to 1 Sc (×2); O to 1 Sc"}, "after": {"eV_against_the_top_on_the_structures_mesh": -0.26, "parting_C1–H4_Å": 2.89, "bonded": "C to 1 Sc; H to 2 Sc and 1 Si; O to 2 Sc"}}, "at_the_top": {"bonds_to_the_slab_Å": {"C1–Sc(s)": [2.35], "H2–Sc(s)": [2.29], "H4–Sc(s)": [2.0], "O5–Sc(s)": [1.98]}, "own_bonds_Å": {"C1–H2": 1.14, "C1–H3": 1.1, "C1–O5": 1.35}, "bader_charge_e": -1.25, "bader_charges_e": {"C1": 0.36, "H2": -0.06, "H3": 0.01, "H4": -0.38, "O5": -1.18}, "work_function_eV": {"clean": 2.93, "with_it": 3.22}, "d_band_centre_of_the_bonded_atoms_when_clean_eV": 1.38, "largest_move_of_a_slab_atom_Å": 0.22, "wavenumbers_cm-1": "617i 133 147 254 333 367 595 670 924 1137 1160 1174 1403 2576 2968", "structure_Å": "C1 0.00 0.00 2.21; H2 -0.38 1.07 2.25; H3 0.52 -0.25 3.15; H4 1.35 -0.62 0.98; O5 -0.94 -0.87 1.81; Sc(s) 0.51 0.99 0.14; Sc(s) -1.87 -1.52 0.19"}}, "run_times": ["a search for a fragment's poses with the learned potential PET-MAD (69 atoms): 115 s on 16 vCPUs (Intel Xeon).", "a search for a step's saddles with the learned potential PET-MAD (69 atoms): 789 s on 16 vCPUs (AMD EPYC).", "rev-vdW-DF2 search for a saddle and its ends in our DFT code, with the learned potential PET-MAD choosing the steps, 2 runs (69 atoms): 270 to 685 s each on 16 vCPUs (AMD EPYC, Intel Xeon).", "rev-vdW-DF2 relaxation of a slab in our DFT code (64 atoms): 66 s on 16 vCPUs (Intel Xeon).", "rev-vdW-DF2 single point on a slab in our DFT code, with a search for lower electronic states, 3 runs (64 to 69 atoms): 26 to 586 s each on 16 vCPUs (AMD EPYC, Intel Xeon).", "r²SCAN+rVV10 single point on a slab in our DFT code, with a search for lower electronic states, 2 runs (64 to 69 atoms): 99 to 325 s each on 16 vCPUs (AMD EPYC, Intel Xeon).", "optB88-vdW single point on a slab in our DFT code, with a search for lower electronic states, 2 runs (64 to 69 atoms): 34 to 89 s each on 16 vCPUs (AMD EPYC, Intel Xeon).", "RPBE single point on a slab in our DFT code, with a search for lower electronic states, 2 runs (64 to 69 atoms): 30 to 48 s each on 16 vCPUs (AMD EPYC, Intel Xeon).", "searches for saddles and their ends with a learned potential, and not DFT (69 atoms): 40 s on one shared H100.", "rev-vdW-DF2 force constants of an adsorbate by finite differences in our DFT code (69 atoms): 500 s on 16 vCPUs (Intel Xeon)."]}